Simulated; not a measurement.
{"formula": "AuIn2PuO8", "space_group": "C2/m", "property": "relaxed structure and formation energy", "method": {"name": "r²SCAN+U (U = 1 eV on Pu)", "program": "dft", "known_error": "On 18 oxides and halides of Np and Pu in our tests, each left out of the fit of its elements' energies, it missed measured formation enthalpies by 0.04 eV per atom on average, but, partly against estimated enthalpies, it put some halides 0.05 to 0.27 too low."}, "notes": ["A learned potential took the relaxation's first steps, and DFT finished it. No distortion of lower symmetry was looked for, except any that an order of spins or orbitals brings, so the crystal may be unstable against one.", "The values with spin–orbit coupling rest on a further run, with no atom moved and the spins started along c. All the others leave it out.", "The hull is built from a list of measured and predicted phases of these elements, in the same method. Most of those were relaxed by a learned potential and then loosely by DFT, which in a few left the potential's cell as it was.", "The energies of the metals with a U, and of O₂, F₂ and Cl₂, each have a shift that is fitted to measured formation enthalpies.", "The density takes Pu's mass number as 244.", "A label such as O1 counts that element's sites, in the structure's order.", "The formation energy is relative to fcc Au, tetragonal In, Pu's fitted energy and O₂'s fitted energy.", "Our list of phases has no other structure of this formula, so none was compared.", "The moments on plutonium are the spins alone, without the orbital moment, which opposes the spin and is usually as large or larger. The real moments on plutonium, and their order, may be quite different, or they may vanish.", "Plutonium has no stable isotope, so this crystal is radioactive.", "Its gap is called direct or indirect in the zone of the magnetic cell, which is twice as large as the crystal's primitive cell and folds its bands.", "The formation energy isn't corrected for spin–orbit coupling.", "In our tests on NpO₂ and PuO₂, the gap in r²SCAN+U was 0.9 to 1.4 eV too narrow (against the measured gaps in McCleskey et al., J. Appl. Phys. 113, 013515, 2013).", "r²SCAN+U can choose the wrong magnetic order, or give one to a crystal that really has none."], "caution": "Some of these results are doubtful; see the notes after them.", "values": {"formation_energy_eV_per_atom": -1.644, "energy_above_hull_meV_per_atom": 125, "band_gap_eV": 0.91, "gap_is_direct": false, "least_direct_gap_eV": 0.94, "density_g_per_cm3": 8.23, "volume_Å3_per_atom": 13.43, "magnetic_order": "antiferromagnetic", "kind_of_order_is_decided_in_this_method": true, "net_moment_μB_per_formula_unit": 0.0, "band_gap_with_spin_orbit_eV": 0.88, "dimensions_of_bonding": 3, "is_polar": false, "nearest_neighbours_Å": {"Pu–O": 1.82, "Au–O": 1.98, "In–O": 2.12}, "neighbours": {"Au": "6 O (2 at 1.98, 2 at 2.01 and 2 at 2.82 Å) [AuO₄ square]", "In": "6 O at 2.12 to 2.31 Å [InO₆ octahedron, angles 73 to 104°]", "Pu": "6 O (2 at 1.82, 2 at 2.02 and 2 at 2.20 Å) [PuO₆ octahedron, uneven bonds]", "O1": "1 Au at 2.01 Å and 2 In at 2.12 Å", "O2": "1 Pu at 2.02 Å and 2 In at 2.19 Å", "O3": "1 Au at 1.98 Å, 1 In at 2.15 Å and 1 Pu at 2.20 Å", "O4": "1 Pu at 1.82 Å, 1 In at 2.31 Å and 1 Au at 2.82 Å"}, "shortest_distances_of_other_pairs_Å": {"In–In": 3.31, "Au–Pu": 3.38, "Au–In": 3.55, "In–Pu": 3.77}, "lowest_mixture_of_other_formulas": [{"formula": "In2O3", "space_group": "Ia-3", "share_of_atoms": 0.347, "formation_energy_eV_per_atom": -1.94, "structure_is_from": "the Materials Project"}, {"formula": "Au3InO6", "space_group": "C2/m", "share_of_atoms": 0.278, "formation_energy_eV_per_atom": -0.691, "structure_is_from": "our own calculations"}, {"formula": "PuO2", "space_group": "Fm-3m", "share_of_atoms": 0.25, "formation_energy_eV_per_atom": -3.613, "structure_is_from": "the Materials Project"}, {"formula": "O2", "share_of_atoms": 0.125}], "energy_above_that_mixture_meV_per_atom": 125}, "structure": {"cell": {"a": 7.211, "b": 6.665, "c": 6.757, "beta": 97.12}, "sites": [["Au", "2a", 0, 0, 0], ["In", "4i", 0.4677, 0, 0.2383], ["Pu", "2c", 0, 0, 0.5], ["O", "4g", 0, 0.3009, 0], ["O", "4h", 0, 0.3034, 0.5], ["O", "4i", 0.1721, 0, 0.2525], ["O", "4i", 0.2121, 0, 0.6762]], "relaxed_in": "r²SCAN+U (U = 1 eV on Pu)", "before_relaxation": {"source": "a calculated one from the Alexandria database", "space_group": "C2/m", "cell": {"a": 7.306, "b": 6.762, "c": 6.828, "beta": 96.71}, "sites": [["Au", "2a", 0, 0, 0], ["In", "4i", 0.4691, 0, 0.2395], ["Pu", "2c", 0, 0, 0.5], ["O", "4g", 0, 0.3018, 0], ["O", "4h", 0, 0.3019, 0.5], ["O", "4i", 0.1709, 0, 0.2538], ["O", "4i", 0.2136, 0, 0.6766]]}}, "notes_on_the_results": {"notes": ["Through its 6 O, Au shares edges with 2 Pu, and corners with 8 In. Through its 6 O, In shares edges with 2 In, and corners with 4 Au and 4 Pu. Through its 6 O, Pu shares edges with 2 Au, and corners with 8 In.", "Occupations of the f shells' natural orbitals, out of 1 for each spin, with U = 1 eV on Pu: Pu, majority 0.99, 0.62, 0.49, 0.37, 0.28, 0.26, 0.14 and minority 0.54, 0.33, 0.27, 0.23, 0.21, 0.13, 0.00. These 5f orbitals are found without spin–orbit coupling, which would mix them, so the real states are combinations of them.", "The electrons with a U may settle in several states, and this is the lowest that a search found in this cell."]}, "run_times": {"relaxation_and_ground_state": ["The learned potential PET-OMat, first guess at the structure, which DFT may not use (12 atoms): 6 s on 4 vCPUs (AMD EPYC).", "r²SCAN+U single point, 7 runs: from 43 s (24 atoms, 16 k-points, spin-polarised, light settings) to 68 s (12 atoms, 128 k-points, spin-polarised, light settings) on 4 vCPUs (Intel Xeon), summing to 6.9 min.", "r²SCAN+U single point, 8 runs (spin-polarised): from 24 s (24 atoms, 64 k-points, light settings) to 51 s (12 atoms, 256 k-points) on 16 vCPUs, summing to 4.9 min.", "r²SCAN+U search for the lowest filling of the orbitals, 2 runs (spin-polarised, light settings): 41 s (24 atoms, 12 k-points) and 90 s (12 atoms, 18 k-points) on 4 vCPUs (Intel Xeon).", "r²SCAN+U relaxation (12 atoms, 128 k-points, spin-polarised, 7 steps): 68 s on 16 vCPUs (Intel Xeon).", "r²SCAN+U single point with band energies, 3 runs (24 atoms, spin-polarised): from 29 s (40 k-points, bands at 12 k-points) to 3.0 min (128 k-points, bands at 226 k-points) on 16 vCPUs, summing to 4.0 min.", "r²SCAN+U+SOC single point with band energies (24 atoms, 40 k-points, bands at 12 k-points): 2.7 min on 16 vCPUs (AMD EPYC).", "Together these used 4.0 vCPU-hours."]}}